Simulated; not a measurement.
{"reaction": "Cr(C2H4)(CO)5 → Cr(CO)5 + C2H4", "what": "Loss of C2H4 from pentacarbonyl(ethylene)chromium as a neutral molecule, in the gas", "ligands": {"C2H4": "ethylene", "CO": "carbonyl"}, "about": "Each species is calculated as one uncharged molecule in vacuum, in its lowest form found, whatever its form in a real solid, liquid or vapour. Molecules are chosen to fill series, and some have never been made.", "series": ["Loss of C2H4 from M(C2H4)(CO)5 as a neutral molecule, in the gas", "Loss of L from Cr(CO)5L as a neutral molecule, in the gas"], "method": {"program": "The DFT code, in Gaussian basis sets, with all electrons and scalar relativity (X2C).", "structures": "Shapes, conformers and spins were searched with the learned potential OrbMol-v2. The lowest few of each spin were then relaxed in PBE0-D3(BJ), which also gave the harmonic vibrations. That used x2c-TZVPPall on C and H, and the energies' basis on other atoms.", "energies": "Single points on those structures, each with a search for lower electronic states, in x2c-TZVPPall (quadruple zeta from K on) with added diffuse functions, and with no counterpoise correction. Open shells are unrestricted, and so is a singlet where that lowers it. Each species has the spin that is lowest in ωB97M-V, which is the main method. ωB97M(2) is a double hybrid. Its second-order term can fail badly for a partly filled d shell, above all in the first row.", "CCSD(T)": "On restricted Hartree–Fock orbitals, in x2c-TZVPPall, plus MP2's change on going to x2c-QZVPPall with added diffuse functions. Hf to Hg instead have cc-pwCVTZ-PP and cc-pwCVQZ-PP, with core potentials. The valence is correlated, with any shells just under it, and the rest is frozen. It isn't extrapolated to a complete basis.", "thermal_terms": "An ideal gas at 1 bar, of rigid rotors with PBE0-D3(BJ)'s unscaled harmonic vibrations. The entropy of modes under about 100 cm⁻¹ is damped by Grimme's formula. Only one conformer counts, so entropies and free energies of floppy molecules are rough. All the methods share these terms, and the spin–orbit shift.", "charges_and_bond_orders": "Intrinsic charges and spin populations come from the DFT code's own form of intrinsic atomic orbitals, and bond orders are Wiberg–Mayer indices in similar orbitals.", "spin_orbit_coupling": "Only degenerate radicals' first-order lowering is counted, from their PBE0 orbitals, or for a free atom from the DFT code's built-in PBE atom."}, "check_against_measurements": "On 25 measured binding enthalpies of neutral ligands (mostly CO on transition metals, and amines and ethers on group 13), ωB97M-V is off by a mean of 13 kJ/mol (12%), and misses the marks that were set beforehand. Its changes between like molecules are 52% off, and 23 of the 27 clear ones have the right sign. The other methods' mean errors are PBE0-D3(BJ) 14% (a miss), r²SCAN-D4 17% (a miss), ωB97M(2) 27% (a miss), CCSD(T) 9.9% on 18. CCSD(T)'s leaves out 2 cases with a free Cu atom or opposed spins, withheld by a rule made after this check showed that such values can be far off.", "check_of_the_search": "Of 139 random reactions that were searched again, with 2.5 times the effort and other random starts, 0 of 263 species and 2 of 32 saddles came out over 4 kJ/mol lower. The largest fall in a barrier was 41 kJ/mol (13%). The reaction enthalpies moved by a mean of 0.1 kJ/mol (0.04%). That leaves out 1 whose repeat hadn't ended.", "doubts": ["Some of these results are doubtful; see the notes after them."], "products_less_reactants": {"enthalpy_at_298_K_kJ_per_mol": {"ωB97M-V": 110.7, "PBE0-D3(BJ)": 116.2, "r²SCAN-D4": 120.7, "ωB97M(2)": 138.0, "CCSD(T)": 126.0}, "agreement": "The 5 values agree on its sign. They span 27 kJ/mol, or 25% of ωB97M-V's.", "its_parts_kJ_per_mol": {"ωB97M-V electronic energy": 119.1, "spin–orbit shift": 0.0, "PBE0-D3(BJ) zero-point energy": -11.5, "heating to 298 K": 3.1}, "PBE0-D3(BJ)_entropy_at_298_K_J_per_mol_K": 164, "ωB97M-V_Gibbs_energy_at_1_bar_kJ_per_mol": {"298 K": 62, "500 K": 28, "700 K": -4}, "D3(BJ)_dispersion's_part_of_PBE0's_value_kJ_per_mol": 14.4}, "the_broken_bond_in_PBE0-D3(BJ)": {"ligand": "C2H4", "binds": "by 2 of its 2 possible donor atoms", "distances_Å": {"Cr–C": [2.282, 2.282]}, "sum_of_those_bonds'_orders": 0.59, "ligand's_intrinsic_charge_e": -0.02, "ligand's_Bader_charge_e": -0.04, "electronic_energy_to_part_the_unrelaxed_fragments_kJ_per_mol": 155, "their_relaxation_afterwards_kJ_per_mol": {"the rest": -4, "the ligand": -26}}, "ceilings_on_the_rate": {"method": "A rough ceiling, as no path was searched: the equilibrium constant, times the rate at which the two products would rejoin if every collision of hard spheres 5 Å across did so, and at most kT/h. A barrier to rejoining, a change of spin or the need to line up makes the real rate lower, perhaps by powers of ten. It's the forward rate alone, in the high-pressure limit, so a small molecule at a reactor's pressure can be far slower, and a surface far faster. The rates aren't checked against measurements, and an error of 10 kJ/mol changes one 8-fold at 300 °C. The methods share their entropies, whose error can be tenfold too, and isn't in the spread.", "200 °C": {"log10_of_the_rate_per_s": {"ωB97M-V": 6.3, "PBE0-D3(BJ)": 5.7, "r²SCAN-D4": 5.2, "ωB97M(2)": 3.3, "CCSD(T)": 4.6}, "spread_across_methods_in_powers_of_ten": 3.0, "in_ωB97M-V": {"set_by": "the products' parting", "ΔH_kJ_per_mol": 109, "log10_of_the_prefactor_of_exp(−ΔH/RT)_per_s": 18.3}}, "300 °C": {"log10_of_the_rate_per_s": {"ωB97M-V": 8.4, "PBE0-D3(BJ)": 7.9, "r²SCAN-D4": 7.4, "ωB97M(2)": 5.9, "CCSD(T)": 7.0}, "spread_across_methods_in_powers_of_ten": 2.5, "in_ωB97M-V": {"set_by": "the products' parting", "ΔH_kJ_per_mol": 108, "log10_of_the_prefactor_of_exp(−ΔH/RT)_per_s": 18.2}}, "400 °C": {"log10_of_the_rate_per_s": {"ωB97M-V": 9.8, "PBE0-D3(BJ)": 9.4, "r²SCAN-D4": 9.0, "ωB97M(2)": 7.7, "CCSD(T)": 8.6}, "spread_across_methods_in_powers_of_ten": 2.1, "in_ωB97M-V": {"set_by": "the products' parting", "ΔH_kJ_per_mol": 107, "log10_of_the_prefactor_of_exp(−ΔH/RT)_per_s": 18.1}}}, "species": [{"species": "Cr(C2H4)(CO)5", "name": "pentacarbonyl(ethylene)chromium", "formula": "C7H4CrO5", "spin": "singlet", "spins_tried": ["singlet", "triplet", "quintet"], "starts_relaxed": {"by the learned potential": 34, "by DFT, until clearly higher": 3}, "in_PBE0-D3(BJ)": {"bonds_to_the_centre": [{"ligand": "C2H4", "count": 1, "binds": "by 2 of its 2 possible donor atoms", "distances_Å": {"Cr–C": [2.282, 2.282]}, "sum_of_those_bonds'_orders": 0.59, "ligand's_intrinsic_charge_e": -0.02}, {"ligand": "CO", "count": 1, "distances_Å": {"Cr–C": 1.85}, "bond_order": 0.91, "relaxed_force_constant_N_per_m": 279, "ligand's_intrinsic_charge_e": -0.06}, {"ligand": "CO", "count": 4, "distances_Å": {"Cr–C": 1.887}, "bond_order": 0.79, "relaxed_force_constant_N_per_m": 230, "ligand's_intrinsic_charge_e": -0.08}], "angles_degrees": {"C–Cr–C": [87, 90, 91, 174, 179], "C–Cr–C2H4": [89, 93, 180]}, "centre's_charge_e": {"intrinsic": 0.37, "Bader": 1.15}, "dipole_moment_D": 2.66, "highest_filled_level_eV": -6.81, "orbital_gap_eV": 5.54, "zero_point_energy_kJ_per_mol": 258.1, "entropy_at_298_K_J_per_mol_K": 485, "strongest_harmonic_infrared_bands_[cm⁻¹,km/mol]": [[472, 44], [710, 301], [718, 172], [2077, 4590], [2178, 197]], "atoms_Å": "Cr 0.000 0.000 0.000; C -0.726 0.990 1.924; C -1.634 1.289 0.936; H 0.014 1.718 2.226; H -0.937 0.209 2.643; H -1.617 2.258 0.453; H -2.567 0.746 0.867; C 1.000 -0.972 -1.216; O 1.616 -1.573 -1.966; C 0.969 1.565 -0.416; O 1.565 2.499 -0.681; C -1.184 0.352 -1.418; O -1.886 0.548 -2.294; C -0.993 -1.541 0.444; O -1.581 -2.483 0.699; C 1.296 -0.466 1.281; O 2.095 -0.763 2.038"}}, {"species": "Cr(CO)5", "name": "pentacarbonylchromium", "formula": "C5CrO5", "spin": "singlet", "spins_tried": ["singlet", "triplet", "quintet"], "starts_relaxed": {"by the learned potential": 40, "by DFT, until clearly higher": 3}, "in_PBE0-D3(BJ)": {"bonds_to_the_centre": [{"ligand": "CO", "count": 4, "distances_Å": {"Cr–C": 1.893}, "bond_order": 0.79, "relaxed_force_constant_N_per_m": 225, "ligand's_intrinsic_charge_e": -0.07}, {"ligand": "CO", "count": 1, "distances_Å": {"Cr–C": 1.82}, "bond_order": 1.06, "relaxed_force_constant_N_per_m": 303, "ligand's_intrinsic_charge_e": -0.09}], "angles_degrees": {"C–Cr–C": [90, 179]}, "centre's_charge_e": {"intrinsic": 0.38, "Bader": 1.15}, "dipole_moment_D": 2.3, "highest_filled_level_eV": -7.08, "orbital_gap_eV": 3.7, "zero_point_energy_kJ_per_mol": 112.5, "entropy_at_298_K_J_per_mol_K": 430, "strongest_harmonic_infrared_bands_[cm⁻¹,km/mol]": [[463, 109], [682, 174], [701, 89], [2059, 860], [2081, 4323]], "atoms_Å": "Cr 0.000 0.000 0.000; C 1.654 0.601 -0.699; O 2.616 0.977 -1.177; C -0.803 0.420 -1.579; O -1.307 0.685 -2.572; C -1.668 -0.594 0.671; O -2.698 -0.934 1.015; C -0.367 1.746 0.633; O -0.617 2.809 0.955; C 0.353 -1.739 -0.661; O 0.535 -2.766 -1.116"}}, {"species": "C2H4", "name": "ethylene", "formula": "C2H4", "smiles": "C=C", "spin": "singlet"}], "notes_on_the_results": {"doubts": ["The DFT code warned of Cr(C2H4)(CO)5 in CCSD(T) (failed full ci check), so that method's value is less sure."]}, "run_times": ["search over shapes, conformers and spins, with the learned potential OrbMol-v2, 3 runs (6 to 17 atoms): 14 to 165 s each on 4 vCPUs (AMD EPYC).", "PBE0-D3(BJ) relaxations and vibrations, in the DFT code, 2 runs (11 to 17 atoms): 739 to 1,401 s each on 8 vCPUs (AMD EPYC).", "single points in four functionals, with PBE0's charges and bond orders, in the DFT code, 2 runs (11 to 17 atoms): 311 to 358 s each on 8 vCPUs (AMD EPYC).", "PBE0-D3(BJ) relaxations and vibrations, in the DFT code (6 atoms): 10 s on 4 vCPUs (AMD EPYC).", "single points in four functionals, with PBE0's charges and bond orders, in the DFT code (6 atoms): 17 s on 4 vCPUs (AMD EPYC).", "CCSD(T) in a triple-zeta basis, and MP2 in a quadruple-zeta one, in the DFT code (17 atoms): 33 s on one H200.", "CCSD(T) in a triple-zeta basis, and MP2 in a quadruple-zeta one, in the DFT code (11 atoms): 528 s on 16 vCPUs (AMD EPYC).", "CCSD(T) in a triple-zeta basis, and MP2 in a quadruple-zeta one, in the DFT code (6 atoms): 5 s on 4 vCPUs (AMD EPYC).", "PBE0-D3(BJ) single points of the two unrelaxed fragments, in the DFT code (11 atoms): 29 s on 8 vCPUs (AMD EPYC)."]}